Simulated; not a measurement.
{"formula": "La2CuSi", "space_group": "Amm2", "property": "magnetic ground state among collinear orders", "method": {"name": "r²SCAN", "program": "dft", "known_error": "On metals with no moment on V to Ni or in an f shell in our tests, it told rightly whether a magnet has a net moment or is an antiferromagnet in 4 of 7, gave moments to 7 of 18 that have no magnetic order, and made weak magnets' moments several times too large. Its competing phases and elements may have used any of our builds. Put on one zero, their energies agreed within 0.13 meV per atom in nine of ten, but about one magnetic run in fifty ended in another state."}, "notes": ["The moments are spins alone, and a site's is that within a sphere whose radius is about 0.4 of its atom's shortest bond.", "A label such as La1 counts that element's sites, in the structure's order.", "The polarisation is averaged over about 0.1 eV."], "caution": "Some of these results are doubtful; see the notes after them.", "values": {"magnetic_order": "ferromagnetic", "kind_of_order_is_decided_in_this_method": true, "net_moment_μB_per_formula_unit": 0.88, "magnetisation_T": 0.099, "site_moments_μB": {"La1": 0.13, "La2": 0.17}, "spin_polarisation_at_fermi_level_percent": 31, "list_of_orders": [{"order": "parallel spins", "energy_meV_per_magnetic_atom": 0}, {"order": "no moments", "energy_meV_per_magnetic_atom": 18.6}]}, "structure": {"cell": {"a": 4.224, "b": 4.313, "c": 11.311}, "sites": [["La", "2a", 0, 0, 0], ["La", "2b", 0.5, 0, 0.2852], ["Cu", "2a", 0, 0, 0.6959], ["Si", "2b", 0.5, 0, 0.58]], "relaxed_in": "r²SCAN", "starting_structure": "a calculated one from the Alexandria database"}, "ground_state": {"method": "r²SCAN", "program": "dft", "energy_above_hull_meV_per_atom": 38}, "notes_on_the_results": {"notes": ["By their coarse meshes of k-points, the list's energies can be several meV off.", "DFT often gives a metal weak moments that the real one lacks, so this one's may not be real.", "This is the lowest state found from eight collinear starts. The list's distances and energies, per La, are from rougher runs with fewer k-points, on the structure relaxed from parallel spins. With the two compared states relaxed and with the full k-points, the best other state lies 10.2 meV per La higher."]}}